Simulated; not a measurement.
{"formula": "NaTl3Mn2Br9", "space_group": "P-3m1", "property": "electric field gradients and quadrupole couplings", "method": {"name": "r²SCAN+U+rVV10 (U = 1.7 eV on Mn)", "program": "dft", "known_error": "In our tests on 74 crystals, none a known magnet or with a U, 83 quadrupole couplings lay typically 10% from the measured ones, but small ones can be far off, and in four salts with nearly degenerate d orbitals Fe's Mössbauer splittings were mostly 1.6 to 3 times too large."}, "notes": ["The gradients are for atoms at rest. Vzz is the tensor's principal value of largest size. A coupling is the size of eQVzz/h, for the isotope's tabulated quadrupole moment Q (Stone, IAEA, INDC(NDS)-0833, 2021). A site's number counts its element's sites in the structure's order.", "Spin–orbit coupling is left out, which can move the gradients at and beside Tl. In our tests it moved some heavy elements' by next to nothing, and Bi's in Bi₂Se₃ by over half.", "We haven't compared a gradient at Tl1 and Tl2 with measurement, so the known error doesn't cover it.", "The gradients are those of the magnetic state, whose order, uneven filling of the orbitals or slight distortion can give a site a gradient or an asymmetry that the structure's symmetry forbids. Where it makes a site's atoms differ, the largest is given. An NQR line leaves out the hyperfine field of that order, which would split it.", "The remaining notes are on the crystal's structure and ground state.", "r²SCAN+U+rVV10 can choose the wrong magnetic order, or give one to a crystal that really has none."], "caution": "The crystal's structure or ground state is in some doubt; see the notes after the results.", "structure": {"cell": {"a": 7.455, "c": 9.208}, "sites": [["Na", "1a", 0, 0, 0], ["Tl", "1b", 0, 0, 0.5], ["Tl", "2d", "1/3", "2/3", 0.1372], ["Mn", "2d", "1/3", "2/3", 0.6654], ["Br", "3f", 0.5, 0, 0.5], ["Br", "6i", 0.1711, 0.8289, 0.8218]], "relaxed_in": "r²SCAN+U+rVV10 (U = 1.7 eV on Mn)", "starting_structure": "a calculated one from the Alexandria database"}, "values": {"sites": {"Na": {"Vzz_1e21_V_per_m2": -0.13, "asymmetry": 0.0, "isotope": "23Na", "quadrupole_coupling_size_MHz": 0.318, "highest_NQR_line_MHz": 0.159}, "Tl1": {"Vzz_1e21_V_per_m2": -1.34, "asymmetry": 0.0}, "Tl2": {"Vzz_1e21_V_per_m2": -0.03}, "Mn": {"Vzz_1e21_V_per_m2": 0.34, "asymmetry": 0.0, "isotope": "55Mn", "quadrupole_coupling_size_MHz": 2.71, "highest_NQR_line_MHz": 0.813}, "Br1": {"Vzz_1e21_V_per_m2": 34.3, "asymmetry": 0.1, "Vzz_axis": "towards a neighbouring Mn", "isotope": "79Br", "quadrupole_coupling_size_MHz": 256, "highest_NQR_line_MHz": 128}, "Br2": {"Vzz_1e21_V_per_m2": 17.8, "asymmetry": 0.12, "Vzz_axis": "along its bonds to Mn and Na", "isotope": "79Br", "quadrupole_coupling_size_MHz": 133, "highest_NQR_line_MHz": 66.7}}}, "ground_state": {"method": "r²SCAN+U+rVV10", "program": "dft", "energy_above_hull_meV_per_atom": 79, "magnetic_order": "ferromagnetic"}, "notes_on_the_results": {"notes": ["By Löwdin's projections, Br1's p orbital along the axis of Vzz holds 1.69 electrons, and the two across it 1.90 each on average; Br2's p orbital along the axis of Vzz holds 1.77 electrons, and the two across it 1.88 each on average. These counts move charge from anions to cations, so they compare only between sites with like neighbours, and to about 0.03 electron. In our tests such counts followed large changes of a gradient, but not always those of about 10%.", "At Na, Tl1, Tl2 and Mn, a coarser mesh of k-points may change the gradient by up to a quarter, or by 0.04 × 10²¹ V/m² where it is small.", "At Tl2 the asymmetry comes out as 0.00. Only Vzz is given as a value, and it shows only that the gradient is near zero, since in a metal so small a one may be mostly the k-mesh's noise.", "The remaining notes are on the crystal's structure and ground state.", "The crystal's relaxation moved far from the starting structure.", "The electrons with a U may settle in several states, and this is the lowest that a search found in this cell.", "The ground state's Fermi level lies about 0.3 eV below a gap of about 2.9 eV, with 1 hole between them for every 15 atoms.", "The crystal comes out as a metal with its U, which suits insulators: a U favours moments, and an order of charges or orbitals that would open a gap can be missed."]}, "run_times": {"this_property": ["r²SCAN+U+rVV10 single point with electric field gradients, 2 runs (15 atoms, spin-polarised): 50 s (288 k-points) and 57 s (525 k-points) on 16 vCPUs (Intel Xeon).", "r²SCAN+U+rVV10 single point (15 atoms, 288 k-points, spin-polarised): 55 s on 16 vCPUs (Intel Xeon).", "Together these used 43 vCPU-minutes."]}}